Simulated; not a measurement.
{"formula": "CaRhAlSi2", "space_group": "I-4m2", "property": "optical response and colour of a metal", "method": {"name": "r²SCAN", "program": "dft", "known_error": "In our tests on 21 metals, its reflectance near 633 nm missed the measured one by 4 percentage points in the median, but by 19 to 28 in copper, TiN and AuAl₂, and in an earlier test by 38 in VN."}, "notes": ["The spectrum is that of independent particles, without local fields or spin–orbit coupling. The free electrons' damping isn't calculated, but taken as 0.1 eV. The transitions between bands are smeared by 0.1 eV, and their lifetimes, which would smooth peaks and dips, are left out.", "A reflectance is a flat surface's at normal incidence, and the colour is that of its mirror reflection in daylight. They and ε are means over polarisations. The film is free-standing and has that mean ε, and the sunlight is AM1.5G. The sphere is far smaller than the wavelength, and a value for a range is a mean over photon energy. The dip is the lowest clear local minimum from 390 to 750 nm, and its place is only rough.", "The lowest plasmon is taken as the first energy at which ε₁ rises through zero with an ε₂ under 2, or under 5 if that zero is sharp. The strongest peak of energy loss can lie far higher. Over 8 eV ε₁ often grazes zero, so the plasmon can be many eV wide, and another zero could have counted. Its energy hasn't been tested against measurement."], "values": {"unscreened_plasma_energy_of_free_electrons_eV": 4.09, "least_unscreened_plasma_energy_over_polarisations_eV": 3.29, "polarisation_of_plasmon_and_onset": "across c", "lowest_plasmon_eV": 17.0, "interband_onset_eV": null, "reflectance_percent": {"450 nm": 45, "550 nm": 48, "633 nm": 49, "650 nm": 47}, "permittivity_at_633_nm": {"ε1": 8.1, "ε2": 21}, "dip_in_reflectance": {"wavelength_nm": 700, "reflectance_percent": 41}, "interband_ε2": {"0.5 eV": 20, "0.75 eV": 23, "1 eV": 25, "1.25 eV": 22, "1.5 eV": 17, "2 eV": 21, "3 eV": 13, "5 eV": 8.5}, "colour_CIELAB": {"L*": 75, "a*": 2, "b*": 4, "C*": 4}, "sunlight_absorbed_by_an_opaque_piece_percent": 49, "daylight_through_a_10_nm_film_percent": 27, "width_of_hyperbolic_range_eV": 0.0, "absorption_of_a_small_sphere_in_water_um2_per_um3": {"400 to 700 nm": 15, "700 to 1350 nm": 6.8}, "mean_interband_ε2_from_800_to_2500_nm": 22}, "structure": {"cell": {"a": 3.992, "c": 10.631}, "sites": [["Ca", "2a", 0, 0, 0], ["Rh", "2c", 0, 0.5, 0.25], ["Al", "2d", 0, 0.5, 0.75], ["Si", "4e", 0, 0, 0.3872]], "relaxed_in": "r²SCAN", "starting_structure": "a calculated one from the Alexandria database"}, "ground_state": {"method": "r²SCAN", "program": "dft", "energy_above_hull_meV_per_atom": 0, "magnetic_order": "none"}, "notes_on_the_results": {"notes": ["The free electrons' plasma energy is 4.09 eV (4.4 across c and 3.3 along c). The plasmon is given for light polarised across c, where the crystal conducts best. That polarisation's ε₁ first rises through zero at 0.90 eV, but with an ε₂ of 28 that is too damped to count as a plasmon. The lowest zero that is sharp, or has little loss, is the plasmon at 17.00 eV.", "Up to 8 eV, the mean ε₂ of the transitions between bands has local peaks of 26 at 1.0 eV, 21 at 2.0 eV and 8.7 at 6.4 eV. For light polarised across c, the ε₂ of the transitions between bands is already over 1 at 0.3 eV, the lowest energy that is looked at, so no onset is given. A clear window, in which it stays under 1 just above the plasmon, is looked for only where the plasmon lies under 5 eV.", "At 633 nm, depending on the polarisation, it reflects 48% across c and 53% along c, a contrast of 5 points.", "Between 0.5 and 5 eV, a small sphere of it in water absorbs with its most prominent peak at 1.64 eV, where its cross-section for each volume is 11 μm² per μm³ and ε is 0.96 + 12i for the polarisation that absorbs most. By 5 eV that cross-section has risen further, to 53. The sphere's plasmon needs ε₁ near −3.5 and a small ε₂.", "From 3.33 eV to 4.00 eV, ε₁ is negative for one polarisation and positive for another, and that is the widest of several such stretches. But to count as hyperbolic it has to be larger in size than ε₂ in both, and no such range is 0.05 eV wide. Within that stretch it comes nearest at 3.69 eV, where ε is −2.0 + 10i across c and 2.7 + 14i along c."]}, "run_times": {"this_property": ["r²SCAN single point with independent-particle optics (5 atoms, 800 k-points, 36 empty bands): 4.8 min on 4 vCPUs (AMD EPYC)."]}}